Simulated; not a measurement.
{"formula": "SrV3(BO3)4", "space_group": "P1", "property": "relaxed structure and formation energy", "method": {"name": "r²SCAN+U (U = 1 eV on V)", "program": "dft", "known_error": "On oxides and halides with a U in our tests, it missed measured formation enthalpies by 0.03 eV per atom and volumes by 1% on average. Its competing phases and elements may have used any of our builds. Put on one zero, their energies agreed within 0.13 meV per atom in nine of ten, but about one magnetic run in fifty ended in another state."}, "notes": ["A learned potential took the relaxation's first steps, and DFT finished it. No distortion of lower symmetry was looked for, except any that an order of spins or orbitals brings, so the crystal may be unstable against one.", "The hull is built from a list of measured and predicted phases of these elements, in the same method. Most of those were relaxed by a learned potential and then loosely by DFT, which in a few left the potential's cell as it was.", "The energies of the metals with a U, and of O₂, F₂ and Cl₂, each have a shift that is fitted to measured formation enthalpies.", "A label such as V1 counts that element's sites, in the structure's order.", "The formation energy is relative to fcc Sr (ferromagnetic in r²SCAN, unlike the real metal; the moments lower that metal by about 8 meV per Sr atom), V's fitted energy, α-rhombohedral B and O₂'s fitted energy.", "Our list of phases has no other structure of this formula, so none was compared.", "In our tests on oxides, the gap in r²SCAN with a U missed measured ones by 0.5 eV on average, and was about as often too wide as too narrow.", "r²SCAN+U can choose the wrong magnetic order, or give one to a crystal that really has none.", "With a U, an order of the d orbitals can distort a crystal far more than it really does."], "caution": "Some of these results are doubtful; see the notes after them.", "values": {"formation_energy_eV_per_atom": -2.711, "energy_above_hull_meV_per_atom": 43, "band_gap_eV": 0.11, "gap_is_direct": false, "least_direct_gap_eV": 0.15, "density_g_per_cm3": 3.9, "volume_Å3_per_atom": 10.13, "magnetic_order": "ferromagnetic", "kind_of_order_is_decided_in_this_method": true, "net_moment_μB_per_formula_unit": 5.0, "dimensions_of_bonding": 3, "is_polar": true, "nearest_neighbours_Å": {"B–O": 1.34, "V–O": 1.87, "Sr–O": 2.48}, "neighbours": {"Sr": "6 O (3 at 2.48, 2 at 2.49 and 1 at 2.52 Å) [distorted SrO₆ trigonal prism; 4 more O at 3.07 to 3.16 Å]", "V1, V2 and V3": "6 O at 1.87 to 2.10 Å [VO₆ octahedron, uneven bonds, angles 77 to 96°]", "B1, B2, B3 and B4": "3 O at 1.34 to 1.41 Å", "O1, O3, O5, O8, O10 and O12": "1 B at 1.34 to 1.38 Å, 1 V at 1.87 to 1.96 Å (B–O–V 135 to 140°) and 1 Sr at 2.48 to 2.52 Å", "O2, O4, O6, O7, O9 and O11": "1 B at 1.37 to 1.41 Å and 2 V at 1.96 to 2.10 Å"}, "shortest_distances_of_other_pairs_Å": {"V–V": 3.13, "Sr–V": 3.76}, "lowest_mixture_of_other_formulas": [{"formula": "VBO3", "space_group": "R-3c", "share_of_atoms": 0.625, "formation_energy_eV_per_atom": -2.639, "structure_is_from": "the Materials Project"}, {"formula": "SrB4O7", "space_group": "Pmn2_1", "share_of_atoms": 0.225, "formation_energy_eV_per_atom": -2.909, "structure_is_from": "the Materials Project"}, {"formula": "Sr3V2O8", "space_group": "R-3m", "share_of_atoms": 0.081, "formation_energy_eV_per_atom": -3.057, "structure_is_from": "the Materials Project"}, {"formula": "Sr2V2O7", "space_group": "P-1", "share_of_atoms": 0.069, "formation_energy_eV_per_atom": -2.94, "structure_is_from": "the Materials Project"}], "energy_above_that_mixture_meV_per_atom": 43}, "structure": {"cell": {"a": 6.04, "b": 6.106, "c": 6.133, "alpha": 103.89, "beta": 104.14, "gamma": 103.39}, "sites": [["Sr", "1a", 0, 0, 0], ["V", "1a", 0.4442, 0.9957, 0.5535], ["V", "1a", 0.5565, 0.4377, 0.9946], ["V", "1a", 0.9946, 0.544, 0.443], ["B", "1a", 0.0586, 0.4969, 0.938], ["B", "1a", 0.5, 0.9352, 0.0574], ["B", "1a", 0.5017, 0.4968, 0.503], ["B", "1a", 0.9418, 0.0525, 0.4983], ["O", "1a", 0.0278, 0.6155, 0.7806], ["O", "1a", 0.0888, 0.9073, 0.494], ["O", "1a", 0.2336, 0.3874, 0.9733], ["O", "1a", 0.3524, 0.6342, 0.4968], ["O", "1a", 0.3898, 0.9741, 0.2243], ["O", "1a", 0.5, 0.0802, 0.9104], ["O", "1a", 0.5034, 0.3525, 0.6486], ["O", "1a", 0.6143, 0.7681, 0.0246], ["O", "1a", 0.649, 0.4967, 0.3612], ["O", "1a", 0.7759, 0.0187, 0.6116], ["O", "1a", 0.9058, 0.4814, 0.0757], ["O", "1a", 0.9709, 0.2189, 0.3859]], "relaxed_in": "r²SCAN+U (U = 1 eV on V)", "before_relaxation": {"source": "a calculated one from the Alexandria database", "space_group": "R32", "cell": {"a": 9.702, "c": 7.785}, "sites": [["Sr", "3a", 0, 0, 0], ["V", "9d", 0.555, 0, 0], ["B", "3b", 0, 0, 0.5], ["B", "9e", 0.4415, 0, 0.5], ["O", "9e", 0.5873, 0, 0.5], ["O", "9e", 0.8564, 0, 0.5], ["O", "18f", 0.0275, 0.219, 0.1963]]}}, "notes_on_the_results": {"notes": ["The crystal's relaxation began in space group R32 with 20 atoms in the primitive cell, and didn't keep that symmetry.", "Through its 6 O, Sr shares corners with 6 V and 6 B. Through its 6 O, each V shares edges with 2 V, and corners with 2 Sr and 6 B. Through their 3 O, B1, B2 and B4 each share corners with 2 Sr and 4 V. Through its 3 O, B3 shares corners with 6 V.", "Occupations of the d shells' natural orbitals, out of 1 for each spin, with U = 1 eV on V: V1, majority 0.98, 0.83, 0.29, 0.22, 0.14 and minority 0.24, 0.20, 0.10, 0.08, 0.07; V2, majority 0.99, 0.59, 0.32, 0.25, 0.18 and minority 0.26, 0.23, 0.12, 0.10, 0.08; V3, majority 0.98, 0.86, 0.27, 0.23, 0.15 and minority 0.23, 0.21, 0.10, 0.07 × 2.", "The electrons with a U may settle in several states, and this is the lowest that a search found in this cell. The orbitals with a U have less symmetry than the starting structure, and the atoms were free to follow.", "The band gap is indirect, from a point near k = (−0.22, 0.46, 0.3) to a point near k = (0.36, 0.02, −0.32). Both edges of the gap belong to the majority spin. The least direct gap within one spin lies at a point near k = (−0.24, 0.16, 0.3). Here k is in the reciprocal axes of the conventional cell."]}, "run_times": {"relaxation_and_ground_state": ["The learned potential PET-OMat, first guess at the structure, which DFT may not use (20 atoms): 15 s on 4 vCPUs (AMD EPYC).", "r²SCAN+U single point, 5 runs (20 atoms): from 22 s (3×3×3 k-mesh, spin-polarised, light settings) to 72 s (54 k-points, spin-polarised) on 4 vCPUs (AMD EPYC), summing to 3.0 min.", "r²SCAN+U single point, 37 runs (spin-polarised): from 16 s (20 atoms, 4×4×4 k-mesh, light settings) to 4.7 min (40 atoms, 256 k-points) on 16 vCPUs (AMD EPYC), summing to 28 min.", "r²SCAN+U search for the lowest filling of the orbitals, 3 runs (20 atoms, spin-polarised, light settings): from 47 s to 9.1 min (both of those: 18 k-points) on 4 vCPUs (AMD EPYC), summing to 18 min.", "r²SCAN+U relaxation, 14 runs (spin-polarised): from 69 s (20 atoms, 210 k-points, 2 steps) to 8.6 min (40 atoms, 108 k-points, 16 steps) on 16 vCPUs (AMD EPYC), summing to 69 min.", "r²SCAN+U single point with band energies, 2 runs (20 atoms, 8×8×8 k-mesh, spin-polarised): 1.7 min (bands at 54 k-points) and 2.0 min (bands at 366 k-points) on 16 vCPUs (AMD EPYC).", "Together these used 28 vCPU-hours."]}}